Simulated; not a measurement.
{"formula": "CdMn3Br8", "space_group": "R-3m", "property": "band gap", "method": {"name": "HSE06, without phonons or spin–orbit coupling", "program": "dft", "known_error": "We have no test on such magnets, and in our tests on 44 magnetic insulators of 3d metals HSE06 missed the measured gap by 0.7 eV on average."}, "notes": ["Whether the gap is direct is judged in the zone of the magnetic cell, which is twice as large as the crystal's primitive cell and folds its bands.", "Excitations within a partly filled d shell can absorb light far below this gap.", "The remaining notes are on the crystal's structure and ground state.", "r²SCAN+U+rVV10 can choose the wrong magnetic order, or give one to a crystal that really has none."], "structure": {"cell": {"a": 7.788, "c": 18.819}, "sites": [["Cd", "3a", 0, 0, 0], ["Mn", "9e", 0.5, 0, 0], ["Br", "6c", 0, 0, 0.253], ["Br", "18h", 0.1628, 0.8372, 0.5851]], "relaxed_in": "r²SCAN+U+rVV10 (U = 1.7 eV on Mn)", "starting_structure": "a calculated one from the Alexandria database"}, "values": {"band_gap_eV": 3.78, "gap_type": "direct", "least_direct_gap_eV": 3.78, "sizes_of_the_largest_moments_within_atomic_spheres_μB": {"Mn": 4.57}}, "ground_state": {"method": "r²SCAN+U+rVV10", "program": "dft", "energy_above_hull_meV_per_atom": 3, "band_gap_eV": 3.12, "magnetic_order": "antiferromagnetic"}, "run_times": {"this_property": ["HSE06 single point with band energies (24 atoms, 16 k-points, bands at 2 k-points, spin-polarised): 41 s on 32 vCPUs (AMD EPYC)."]}}